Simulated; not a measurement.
{"formula": "Mg6ZnGa", "space_group": "I4/mmm", "property": "orbital make-up of the electronic states", "method": {"name": "r²SCAN, with Löwdin's projections of the states", "program": "our DFT code", "known_error": "In our tests on 61 crystals, our DFT code and VASP agreed within 0.05 eV on a centre and 1 point on a share nine times in ten, but another choice of orbitals often changes a share by 10 to 60% of itself, and typically moves a centre by 0.1 eV, or by 0.3 for an early metal's d and 0.7 for a metal's p."}, "notes": ["Our DFT code projects the states on free atoms' orbitals, made orthogonal by Löwdin's method, and our own script averages over energy, so counts and shares are approximate.", "A shell's centre is the mean energy of the middle 80% of its filled states, over all its element's atoms, and its marks are the means around their 10% and 90% points. Its count includes its share of the bonds, so a formally empty shell has one too.", "In our tests against measurement (in arXiv:1505.05245 and arXiv:2007.11150), r²SCAN put the d states of Zn and Cd 1.6 to 3.2 eV too high.", "Energies are from the Fermi level, and states are counted down to −17 eV. A shell may have gaps between its marks, so its centre is a mean and needn't be a level. Weight in a distant band can pull a mark far out, and the centre too.", "Densities of states are of both spins, and are converged to about 5%, except beside narrow peaks and in dips. Those at the Fermi level are averaged over about 0.1 eV, so beside a steep edge they take in its tail."], "caution": "Some of these results are doubtful; see the notes after them.", "values": {"filled_shells": {"Zn 3d": {"electrons_per_atom": 10.0, "centre_eV": -7.66, "lower_mark_eV": -7.8, "upper_mark_eV": -7.6}, "Ga 4s": {"electrons_per_atom": 1.7, "centre_eV": -6.34, "lower_mark_eV": -8.7, "upper_mark_eV": -2.2}, "Ga 4p": {"electrons_per_atom": 3.7, "centre_eV": -2.83, "lower_mark_eV": -6.0, "upper_mark_eV": -0.7}}, "states_at_the_fermi_level_per_eV_per_atom": 0.36, "mean_states_per_eV_per_atom_in_ranges_from_the_fermi_level": {"−1.5 to 0 eV": 0.35, "−0.3 to 0 eV": 0.35, "0 to 0.3 eV": 0.37, "0 to 1.5 eV": 0.39}, "shares_at_the_fermi_level_percent": {"Ga 4p": 17, "Ga 4s": 2, "the rest": 80}, "states_at_the_fermi_level_per_eV_per_atom_of_its_element": {"Zn 3d": 0.007, "Ga 4s": 0.057, "Ga 4p": 0.51}}, "structure": {"cell": {"a": 4.396, "c": 16.809}, "sites": [["Mg", "4e", 0, 0, 0.2491], ["Mg", "8g", 0, 0.5, 0.1104], ["Zn", "2a", 0, 0, 0], ["Ga", "2b", 0, 0, 0.5]], "relaxed_in": "r²SCAN", "starting_structure": "a calculated one from the Alexandria database"}, "ground_state": {"method": "r²SCAN", "program": "our DFT code", "energy_above_hull_meV_per_atom": 54, "magnetic_order": "none"}, "notes_on_the_results": {"notes": ["Within 1.5 eV of the Fermi level the density of states, per eV and atom and averaged over about 0.1 eV, is highest (0.45) at +1.15 eV. Within 1.5 eV of the Fermi level it is lowest (0.32) at −1.25 eV.", "The rest of the states lies in shells that aren't named, such as most elements' outer s, or in no orbital, as between the atoms. At the Fermi level it is so large that the named shells are a poor description. Most metals' empty p shells aren't projected on, so their neighbours' counts and shares take in part of that weight."]}, "run_times": {"this_property": ["Our DFT code, r²SCAN single point with density of states (8 atoms, 8×8×8 k-mesh, 16×16×16 k-mesh for the density of states): 15 s on 16 vCPUs (AMD EPYC)."]}}